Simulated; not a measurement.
{"formula": "Sc2Pd4In3", "space_group": "P-3m1", "property": "orbital make-up of the electronic states", "method": {"name": "r²SCAN, with Löwdin's projections of the states", "program": "our DFT code", "known_error": "In our tests on 61 crystals, our DFT code and VASP agreed within 0.05 eV on a centre and 1 point on a share nine times in ten, but another choice of orbitals often changes a share by 10 to 60% of itself, and typically moves a centre by 0.1 eV, or by 0.3 for an early metal's d and 0.7 for a metal's p."}, "notes": ["Our DFT code projects the states on free atoms' orbitals, made orthogonal by Löwdin's method, and our own script averages over energy, so counts and shares are approximate.", "A shell's centre is the mean energy of the middle 80% of its filled states, over all its element's atoms, and its marks are the means around their 10% and 90% points. Its count includes its share of the bonds, so a formally empty shell has one too.", "Energies are from the Fermi level, and states are counted down to −12 eV, or −17 for Sc 3d, In 5s and In 5p. A shell may have gaps between its marks, so its centre is a mean and needn't be a level. Weight in a distant band can pull a mark far out, and the centre too.", "Densities of states are of both spins, and are converged to about 5%, except beside narrow peaks and in dips. Those at the Fermi level are averaged over about 0.1 eV, so beside a steep edge they take in its tail.", "The rest of the states lies in shells that aren't named, such as most elements' outer s, or in no orbital, as between the atoms. Most metals' empty p shells aren't projected on, so their neighbours' counts and shares take in part of that weight.", "The d shell of Sc is wide enough to take in part of the neighbours' states, so its weight in the filled states and at the Fermi level can be too high.", "These states are calculated without spin–orbit coupling, which would split In 5p."], "structure": {"cell": {"a": 4.645, "c": 8.716}, "sites": [["Sc", "2d", "1/3", "2/3", 0.2128], ["Pd", "2c", 0, 0, 0.3344], ["Pd", "2d", "1/3", "2/3", 0.8978], ["In", "1a", 0, 0, 0], ["In", "2d", "1/3", "2/3", 0.5814]], "relaxed_in": "r²SCAN", "starting_structure": "a calculated one from the Alexandria database"}, "values": {"filled_shells": {"Sc 3d": {"electrons_per_atom": 1.7, "centre_eV": -2.47, "lower_mark_eV": -5.4, "upper_mark_eV": -0.3}, "Pd 4d": {"electrons_per_atom": 9.3, "centre_eV": -3.35, "lower_mark_eV": -4.5, "upper_mark_eV": -2.1}, "In 5s": {"electrons_per_atom": 1.1, "centre_eV": -6.26, "lower_mark_eV": -8.5, "upper_mark_eV": -1.7}, "In 5p": {"electrons_per_atom": 2.3, "centre_eV": -3.17, "lower_mark_eV": -6.3, "upper_mark_eV": -0.5}}, "states_at_the_fermi_level_per_eV_per_atom": 0.42, "mean_states_per_eV_per_atom_in_ranges_from_the_fermi_level": {"−1.5 to 0 eV": 0.45, "−0.3 to 0 eV": 0.47, "0 to 0.3 eV": 0.41, "0 to 1.5 eV": 0.52}, "shares_at_the_fermi_level_percent": {"Sc 3d": 35, "In 5p": 31, "Pd 4d": 22, "In 5s": 3, "the rest": 9}, "states_at_the_fermi_level_per_eV_per_atom_of_its_element": {"Sc 3d": 0.66, "Pd 4d": 0.2, "In 5s": 0.036, "In 5p": 0.39}}, "ground_state": {"method": "r²SCAN", "program": "our DFT code", "energy_above_hull_meV_per_atom": 59, "magnetic_order": "none"}, "notes_on_the_results": {"notes": ["Within 1.5 eV of the Fermi level the density of states, per eV and atom and averaged over about 0.1 eV, is highest (0.74) at +1.25 eV. Within 1.5 eV of the Fermi level it is lowest (0.35) at −1.10 eV."]}, "run_times": {"this_property": ["Our DFT code, r²SCAN single point with density of states (9 atoms, 324 k-points, 2,048-point k-mesh for the density of states): 20 s on 16 vCPUs (AMD EPYC)."]}}